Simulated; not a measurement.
{"material": "amorphous SiO₂/largely crystalline HfO₂ with an oxide layer of 50% Na and 50% Zr", "family": "dipole layers between amorphous silica and largely crystalline hafnia", "design": {"dopant": "Zr", "codopant": "Na", "share": 50}, "added_cations_1e14_per_cm2": {"Na": 3.63, "Zr": 3.63}, "method": "Learned potentials made this structure. NEP89 quenched the two films, and PET-MAD relaxed them, and then, with every mass set to 25 u, melted the middle of the stack at 5000 K, held it at 3200 K for 4.5 ps, cooled it to 1400 K in 9 ps and then to 100 K, and relaxed it. r²SCAN at 500 eV (PAW, Γ point, dipole correction) then relaxed it for up to 12 steps, towards 0.12 eV/Å. Atoms tagged 0 stayed where the potentials put them, and those tagged 2 moved as one body. The undoped stacks' and crystalline oxides' values were calculated beforehand in the DFT code, with the same PAW files. A threshold shift is the vacuum step of a blank, which is the same stack with a layer of HfO₂, less this stack's.", "check_against_measurements": "This method missed its check: for six elements, differences between mean shifts were 0.32 V off, where 0.25 was allowed and predicting no change gives 0.44. That supports a large change's direction, and not its size. The other quantities are unchecked. No measured shift was compared for Na. No measured shift was compared for Zr.", "limits": "There is no silicon channel, gate metal or fixed charge, and the layer was put at the interface by hand. The potentials have no explicit long-range electrostatics. PET-MAD's energies favour large dipoles more than r²SCAN's do, so it probably exaggerates differences between layers. The slab's free faces can set its gap. The melt's height is fixed by an assumed volume for each oxide, which the added thickness mostly repeats.", "note": "This is one small glass. Its step scatters from glass to glass by 0.6 to 1.2 V, depending on the layer, so only the mean of many is a prediction. A state's shares are as the DFT code divides it among the atoms, and another division would give other shares.", "zero_of_the_shifts": "The blank only adds HfO₂ to HfO₂, which should shift nothing, yet its vacuum step lies 0.26 ± 0.05 V from that of the stack with no layer, for an unknown cause. So the zero of these shifts is unsure by about that much, and those from the blank were mostly more negative than the measured ones.", "threshold_shift_of_all_cells_V": {"mean": -0.966, "standard_error": 0.083, "cells": 127, "mean_from_the_stack_with_no_layer": -0.701}, "r2SCAN": {"vacuum_step_hafnia_less_silica_eV": -1.634, "slab_gap_eV": 3.791, "highest_filled_state_shares": {"O": 0.95, "Si": 0.02, "Hf": 0.02, "Zr": 0.0, "Na": 0.0}, "lowest_empty_state_shares": {"O": 0.39, "Si": 0.0, "Hf": 0.61, "Zr": 0.0, "Na": 0.0}, "threshold_shift_V": 0.084, "largest_force_left_eV_per_angstrom": 0.066, "dopants": {"Na": {"effective_coordination_number": 4.6, "oxygen_bond_angstrom": 2.48, "share_of_its_oxygens_on_Si": 0.63, "share_of_its_oxygens_on_Hf": 0.42}, "Zr": {"effective_coordination_number": 5.6, "oxygen_bond_angstrom": 2.102, "share_of_its_oxygens_on_Si": 0.37, "share_of_its_oxygens_on_Hf": 0.63}}, "Si_O_Si_bridges": 43, "oxygens_on_one_Si": 10, "O_O_bonds": 0}, "structure_from_the_learned_potentials": {"cell_angstrom": [10.5, 10.5, 29.0], "elements": "O O Si O O O O O O O Si O O O Si Si O O Si Si O O Si Si O O Si O Si Si O Si Si Si Si Si O Si Si O Si O Si O O O O O Si O O O O O O Si O O O O O O O Si O O Si O O O O O Hf O O Hf O O O O O Hf Hf Hf O Hf O O O O Hf O O O Hf O O Hf Hf O O O O O O O Hf O O O Hf Hf Hf O O O O O O O O Hf O O O Hf Hf Hf O Hf O Hf O O Hf O O O O Hf Hf Hf O O Zr Na Zr O O O O O O Na Na O Zr O O O Zr Na", "tags": "010111010010110100001001011111000111000000000101000011110111110111111000211212212211112222212211112211211212211121122121221121121222211211221221111111111111111111", "positions_angstrom": [[8.918, 8.432, 8.502], [3.222, 0.5, 12.213], [9.775, 1.052, 7.268], [7.686, 9.944, 10.288], [9.735, 8.38, 11.075], [5.47, 0.625, 11.146], [4.837, 8.443, 8.1], [7.506, 7.247, 10.516], [6.283, 1.078, 8.716], [0.777, 1.049, 6.681], [5.445, 7.896, 13.447], [5.702, 6.305, 5.672], [0.734, 0.391, 11.206], [4.989, 6.725, 10.125], [7.134, 6.383, 6.544], [1.627, 0.453, 12.569], [3.78, 4.45, 5.417], [2.109, 9.531, 5.556], [1.842, 8.138, 6.398], [5.511, 2.351, 8.07], [9.322, 8.151, 14.029], [2.535, 3.349, 7.371], [4.111, 5.93, 6.068], [7.14, 3.544, 11.748], [6.579, 3.515, 7.848], [1.568, 4.94, 16.504], [0.45, 1.459, 10.044], [1.8, 6.781, 11.421], [8.143, 8.339, 15.124], [8.493, 8.495, 10.085], [4.159, 5.885, 7.691], [8.142, 3.76, 7.57], [2.794, 3.078, 8.94], [1.471, 3.474, 13.556], [1.604, 5.281, 10.915], [9.509, 4.118, 10.447], [8.94, 2.442, 6.969], [2.239, 0.499, 6.254], [9.228, 8.556, 6.912], [8.087, 7.658, 6.142], [5.133, 6.892, 8.535], [8.111, 5.044, 6.545], [3.501, 2.99, 6.106], [4.367, 2.756, 9.139], [4.866, 2.257, 6.596], [10.305, 2.747, 10.709], [2.849, 6.98, 5.749], [6.296, 4.687, 10.891], [3.508, 9.333, 8.43], [3.264, 0.193, 7.536], [6.653, 6.576, 8.086], [2.259, 8.384, 7.967], [6.657, 8.491, 14.367], [0.07, 5.304, 10.356], [1.765, 4.191, 12.14], [4.275, 10.08, 11.402], [0.204, 7.961, 6.454], [2.497, 4.465, 9.777], [7.407, 2.172, 10.848], [6.071, 6.61, 12.624], [4.898, 8.921, 12.313], [1.448, 1.853, 13.34], [8.663, 4.085, 9.08], [6.801, 0.792, 10.239], [3.566, 9.635, 10.014], [8.598, 4.278, 11.78], [6.287, 6.314, 11.033], [1.909, 1.851, 9.457], [0.11, 3.831, 14.318], [9.102, 10.183, 6.659], [2.8, 1.732, 5.324], [9.939, 0.973, 8.888], [10.298, 8.01, 23.25], [5.046, 10.105, 19.94], [1.515, 7.901, 19.74], [6.798, 2.762, 23.252], [1.55, 5.132, 19.947], [1.551, 4.055, 23.624], [3.298, 1.287, 21.863], [6.401, 7.612, 18.357], [10.296, 9.261, 21.666], [3.298, 2.761, 23.25], [4.912, 1.099, 18.091], [10.287, 8.91, 19.472], [0.042, 10.131, 17.815], [8.454, 6.435, 18.081], [8.548, 1.616, 23.676], [3.298, 6.538, 21.864], [6.799, 6.537, 21.864], [8.546, 9.305, 23.624], [8.548, 5.425, 22.151], [8.643, 10.341, 19.889], [10.299, 6.539, 21.86], [1.547, 1.614, 23.674], [1.487, 1.168, 18.303], [8.535, 5.171, 20.03], [2.304, 7.478, 16.584], [10.021, 3.63, 19.559], [3.298, 8.011, 23.251], [5.048, 1.615, 23.676], [3.36, 4.84, 18.128], [6.774, 0.2, 17.998], [10.297, 1.288, 21.864], [8.313, 2.586, 19.543], [10.355, 7.293, 17.989], [5.048, 6.865, 23.676], [5.09, 6.065, 18.022], [6.797, 9.26, 21.668], [10.297, 4.012, 21.67], [8.533, 7.868, 19.579], [6.946, 9.223, 19.506], [2.718, 6.282, 15.113], [6.799, 8.01, 23.251], [8.089, 7.054, 16.163], [9.735, 4.697, 17.808], [5.044, 4.056, 23.625], [8.544, 4.057, 23.626], [4.956, 2.145, 16.374], [6.798, 1.288, 21.864], [10.225, 2.144, 18.058], [8.55, 6.864, 23.676], [5.048, 0.174, 22.151], [8.698, 2.168, 16.064], [1.391, 2.603, 19.812], [3.298, 4.011, 21.666], [3.144, 3.692, 19.698], [6.809, 3.835, 19.619], [1.547, 0.175, 22.149], [5.078, 5.166, 19.994], [5.048, 5.425, 22.152], [5.047, 9.305, 23.624], [8.546, 0.176, 22.151], [6.798, 4.01, 21.668], [1.574, 2.226, 16.34], [3.183, 9.087, 19.57], [1.546, 9.305, 23.622], [1.536, 10.417, 19.999], [5.248, 2.53, 19.486], [3.298, 9.259, 21.667], [10.298, 2.761, 23.252], [1.728, 6.434, 18.212], [1.547, 5.425, 22.152], [1.547, 6.865, 23.676], [3.198, 2.319, 18.191], [10.428, 3.436, 16.27], [6.755, 1.84, 14.811], [0.406, 7.898, 12.655], [8.458, 9.702, 16.008], [4.215, 7.346, 14.292], [3.702, 7.349, 18.764], [1.279, 9.595, 13.344], [6.396, 3.27, 13.119], [1.166, 6.695, 14.054], [6.375, 5.161, 14.584], [4.217, 2.926, 12.15], [3.253, 10.338, 17.972], [3.347, 3.498, 16.392], [2.84, 3.926, 14.39], [6.85, 4.972, 17.938], [4.542, 5.301, 16.108], [8.726, 0.712, 17.384], [0.471, 8.705, 15.86]]}, "structure_after_r2SCAN": {"cell_angstrom": [10.5, 10.5, 29.0], "elements": "O O Si O O O O O O O Si O O O Si Si O O Si Si O O Si Si O O Si O Si Si O Si Si Si Si Si O Si Si O Si O Si O O O O O Si O O O O O O Si O O O O O O O Si O O Si O O O O O Hf O O Hf O O O O O Hf Hf Hf O Hf O O O O Hf O O O Hf O O Hf Hf O O O O O O O Hf O O O Hf Hf Hf O O O O O O O O Hf O O O Hf Hf Hf O Hf O Hf O O Hf O O O O Hf Hf Hf O O Zr Na Zr O O O O O O Na Na O Zr O O O Zr Na", "tags": "010111010010110100001001011111000111000000000101000011110111110111111000211212212211112222212211112211211212211121122121221121121222211211221221111111111111111111", "positions_angstrom": [[8.918, 8.432, 8.502], [3.201, 0.314, 12.28], [9.775, 1.052, 7.268], [7.642, 9.895, 10.282], [9.718, 8.355, 11.052], [5.431, 0.577, 11.147], [4.837, 8.443, 8.1], [7.502, 7.197, 10.51], [6.283, 1.078, 8.716], [0.777, 1.049, 6.681], [5.39, 7.744, 13.408], [5.702, 6.305, 5.672], [0.755, 0.296, 11.128], [4.984, 6.698, 10.12], [7.134, 6.383, 6.544], [1.585, 0.304, 12.525], [3.78, 4.45, 5.417], [2.109, 9.531, 5.556], [1.842, 8.138, 6.398], [5.511, 2.351, 8.07], [9.218, 7.913, 13.948], [2.535, 3.349, 7.371], [4.111, 5.93, 6.068], [7.107, 3.494, 11.722], [6.579, 3.515, 7.848], [1.506, 4.658, 16.403], [0.457, 1.435, 10.042], [1.802, 6.736, 11.401], [8.069, 8.067, 15.078], [8.466, 8.461, 10.073], [4.159, 5.885, 7.691], [8.142, 3.76, 7.57], [2.794, 3.078, 8.94], [1.408, 3.343, 13.449], [1.59, 5.243, 10.887], [9.489, 4.074, 10.462], [8.94, 2.442, 6.969], [2.239, 0.499, 6.254], [9.228, 8.556, 6.912], [8.087, 7.658, 6.142], [5.133, 6.892, 8.535], [8.111, 5.044, 6.545], [3.501, 2.99, 6.106], [4.367, 2.756, 9.139], [4.866, 2.257, 6.596], [10.282, 2.7, 10.733], [2.849, 6.98, 5.749], [6.3, 4.625, 10.823], [3.508, 9.333, 8.43], [3.264, 0.193, 7.536], [6.653, 6.576, 8.086], [2.259, 8.384, 7.967], [6.567, 8.299, 14.39], [0.036, 5.277, 10.388], [1.732, 4.121, 12.08], [4.275, 9.986, 11.408], [0.204, 7.961, 6.454], [2.475, 4.474, 9.734], [7.397, 2.112, 10.857], [6.054, 6.481, 12.594], [4.936, 8.815, 12.275], [1.401, 1.735, 13.228], [8.663, 4.085, 9.08], [6.769, 0.75, 10.238], [3.548, 9.592, 10.018], [8.565, 4.229, 11.785], [6.285, 6.245, 10.998], [1.912, 1.857, 9.472], [0.041, 3.667, 14.214], [9.102, 10.183, 6.659], [2.8, 1.732, 5.324], [9.939, 0.973, 8.888], [10.231, 7.62, 23.105], [4.973, 9.748, 19.805], [1.443, 7.554, 19.604], [6.73, 2.372, 23.108], [1.475, 4.756, 19.801], [1.483, 3.665, 23.48], [3.23, 0.897, 21.718], [6.347, 7.268, 18.224], [10.229, 8.871, 21.522], [3.23, 2.371, 23.106], [4.841, 0.752, 17.921], [10.221, 8.558, 19.33], [-0.014, 9.822, 17.711], [8.381, 6.104, 17.952], [8.481, 1.226, 23.532], [3.23, 6.148, 21.72], [6.732, 6.147, 21.72], [8.479, 8.915, 23.48], [8.481, 5.035, 22.007], [8.574, 9.991, 19.754], [10.231, 6.149, 21.716], [1.479, 1.224, 23.53], [1.443, 0.822, 18.169], [8.467, 4.786, 19.894], [2.284, 7.184, 16.533], [9.976, 3.277, 19.408], [3.231, 7.621, 23.107], [4.98, 1.225, 23.531], [3.318, 4.48, 17.994], [6.698, -0.118, 17.879], [10.23, 0.898, 21.719], [8.24, 2.214, 19.271], [10.279, 6.958, 17.855], [4.981, 6.475, 23.532], [5.028, 5.737, 17.901], [6.73, 8.87, 21.523], [10.23, 3.622, 21.525], [8.462, 7.524, 19.449], [6.872, 8.885, 19.361], [2.682, 6.052, 15.01], [6.732, 7.62, 23.107], [8.001, 6.709, 16.027], [9.677, 4.372, 17.681], [4.976, 3.666, 23.48], [8.477, 3.667, 23.482], [4.9, 1.851, 16.236], [6.731, 0.898, 21.72], [10.221, 1.84, 17.908], [8.483, 6.474, 23.532], [4.98, -0.216, 22.007], [8.649, 1.86, 15.965], [1.346, 2.235, 19.693], [3.23, 3.621, 21.522], [3.105, 3.319, 19.553], [6.745, 3.472, 19.465], [1.479, -0.215, 22.004], [5.02, 4.791, 19.858], [4.98, 5.035, 22.008], [4.98, 8.915, 23.48], [8.479, -0.214, 22.007], [6.73, 3.62, 21.524], [1.539, 1.951, 16.178], [3.118, 8.733, 19.424], [1.478, 8.915, 23.478], [1.482, 10.065, 19.863], [5.19, 2.166, 19.336], [3.231, 8.869, 21.523], [10.231, 2.371, 23.108], [1.651, 6.076, 18.085], [1.48, 5.035, 22.008], [1.479, 6.475, 23.532], [3.143, 1.974, 18.042], [10.378, 3.14, 16.134], [6.735, 1.693, 14.705], [0.34, 7.756, 12.619], [8.424, 9.363, 16.02], [4.124, 7.191, 14.193], [3.653, 6.98, 18.699], [1.158, 9.475, 13.311], [6.353, 3.214, 13.088], [1.108, 6.534, 14.013], [6.419, 5.058, 14.588], [4.194, 2.746, 12.278], [3.195, 9.99, 17.824], [3.293, 3.2, 16.264], [2.787, 3.75, 14.289], [6.783, 4.625, 17.797], [4.482, 5.055, 15.987], [8.666, 0.442, 17.333], [0.402, 8.377, 15.802]]}, "run_times": ["melt and quench of 2 cells with the learned potential PET-MAD, 64 runs (162 atoms): 2,088 to 6,656 s each on 4 vCPUs (AMD EPYC, Intel Xeon).", "r²SCAN relaxation, 127 runs (162 atoms): 109 to 982 s each on 16 vCPUs (AMD EPYC, Intel Xeon).", "HSE06 single point, 4 runs (162 atoms): 477 to 1,001 s each on 16 vCPUs (AMD EPYC, Intel Xeon)."]}